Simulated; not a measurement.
{"formula": "In5Sn2", "space_group": "C2/m", "property": "plasma frequency and Fermi velocity", "method": {"name": "r²SCAN", "program": "The DFT code and BoltzTraP2 26.3.1", "known_error": "In our tests on 28 metals, its plasma frequencies missed the measured ones by 13% in the median and were mostly too high, most of all in the magnets Fe and FeSn, at 1.7 and 2.6 times the measured."}, "notes": ["BoltzTraP2 interpolated the bands from 13178 irreducible k-points. The sums over the Fermi surface are at 300 K, without spin–orbit coupling. The plasma frequency is Drude's, unscreened. All electrons are taken to have one mean free path λ, which isn't calculated. Correlations that make electrons heavier are left out.", "The remaining notes are on the crystal's structure and ground state.", "r²SCAN puts grey tin, the reference for Sn, about 0.1 eV per atom too far below white tin, the metal (against the real difference in Mehl et al., arXiv:2010.07168). So a metal's formation energy can be about 0.1 eV too high for each Sn atom, as our fit to measured intermetallics also finds, with a wide scatter. That changes its energy above the hull only where elemental Sn is a competing phase."], "structure": {"cell": {"a": 10.038, "b": 4.446, "c": 8.703, "beta": 103.81}, "sites": [["In", "2a", 0, 0, 0], ["In", "4i", 0.1459, 0, 0.4187], ["In", "4i", 0.2848, 0, 0.8628], ["Sn", "4i", 0.4307, 0, 0.2993]], "relaxed_in": "r²SCAN", "starting_structure": "a calculated one from the Alexandria database"}, "values": {"plasma_frequency_eV": 8.46, "rms_fermi_velocity_1e5_m_per_s": 13.3, "resistivity_times_mean_free_path_1e-16_ohm_m2": 9.51, "lowest_plasma_frequency_eV": 8.16, "highest_plasma_frequency_eV": 8.81, "resistivity_times_mean_free_path_along_best_axis_1e-16_ohm_m2": 8.86, "resistivity_times_mean_free_path_along_worst_axis_1e-16_ohm_m2": 10.0}, "ground_state": {"method": "r²SCAN", "program": "dft", "energy_above_hull_meV_per_atom": 77, "magnetic_order": "none"}, "notes_on_the_results": {"notes": ["The plasma frequency is 8.81 eV at 7° from a, 8.41 along b and 8.16 at 7° from the normal to the ab plane, with a root mean square of 8.46. On their own k-mesh, these sums have 0.42 states per eV and atom at the Fermi level.", "The resistivity times λ is 8.86 × 10⁻¹⁶ Ω m² at 11° from a, 9.74 along b and 10.0 at 11° from the normal to the ab plane, with a harmonic mean of 9.51."]}, "run_times": {"this_property": ["r²SCAN single point with band energies, 17 runs (7 atoms, 240 k-points): from 9 s (bands at 128 k-points) to 40 s (bands at 2,635 k-points) on 16 vCPUs (AMD EPYC), summing to 7.5 min.", "BoltzTraP2, band interpolation and Boltzmann transport, 4 runs (7 atoms, 7 bands): from 13 s (853 irreducible k-points) to 36 s (2,341 irreducible k-points) on 4 vCPUs (AMD EPYC), summing to 80 s.", "BoltzTraP2, band interpolation and Boltzmann transport, 2 runs (7 atoms, 7 bands): 1.9 min (6,332 irreducible k-points) and 10 min (13,178 irreducible k-points) on 32 vCPUs (AMD EPYC).", "Together these used 8.4 vCPU-hours."]}}